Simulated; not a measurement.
{"formula": "Nb3Ge2", "space_group": "P4/mbm", "property": "plasma frequency and Fermi velocity", "method": {"name": "r²SCAN", "program": "The DFT code and BoltzTraP2 26.3.1", "known_error": "In our tests on 28 metals, its plasma frequencies missed the measured ones by 13% in the median and were mostly too high, most of all in the magnets Fe and FeSn, at 1.7 and 2.6 times the measured."}, "notes": ["BoltzTraP2 interpolated the bands from 315 irreducible k-points. The sums over the Fermi surface are at 300 K, without spin–orbit coupling. The plasma frequency is Drude's, unscreened. All electrons are taken to have one mean free path λ, which isn't calculated. Correlations that make electrons heavier are left out."], "structure": {"cell": {"a": 6.85, "c": 3.566}, "sites": [["Nb", "2a", 0, 0, 0], ["Nb", "4h", 0.1685, 0.6685, 0.5], ["Ge", "4g", 0.3673, 0.8673, 0]], "relaxed_in": "r²SCAN", "starting_structure": "a calculated one from the Open Quantum Materials Database"}, "values": {"plasma_frequency_eV": 3.66, "rms_fermi_velocity_1e5_m_per_s": 3.69, "resistivity_times_mean_free_path_1e-16_ohm_m2": 15.4, "lowest_plasma_frequency_eV": 2.57, "highest_plasma_frequency_eV": 4.1, "resistivity_times_mean_free_path_along_best_axis_1e-16_ohm_m2": 13.0, "resistivity_times_mean_free_path_along_worst_axis_1e-16_ohm_m2": 24.5}, "ground_state": {"method": "r²SCAN", "program": "dft", "energy_above_hull_meV_per_atom": 42, "magnetic_order": "none"}, "notes_on_the_results": {"notes": ["The plasma frequency is 4.10 eV in the ab plane and 2.57 along c, with a root mean square of 3.66.", "The resistivity times λ is 13.0 × 10⁻¹⁶ Ω m² in the ab plane and 24.5 along c, with a harmonic mean of 15.4."]}, "run_times": {"this_property": ["r²SCAN single point with band energies (10 atoms, 252 k-points, bands at 60 k-points): 11 s on 4 vCPUs (AMD EPYC).", "r²SCAN single point with band energies, 4 runs (10 atoms, 252 k-points): from 9 s (bands at 130 k-points) to 12 s (bands at 320 k-points) on 16 vCPUs (AMD EPYC), summing to 44 s.", "BoltzTraP2, band interpolation and Boltzmann transport, 3 runs (10 atoms, 7 bands): from 4 s (60 irreducible k-points) to 4 s (315 irreducible k-points) on 4 vCPUs (Intel Xeon), summing to 12 s.", "Together these used 13 vCPU-minutes."]}}